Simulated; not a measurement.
{"property": "binding energies and charge levels of a defect pair", "host": "α-Al₂O₃", "formula": "Al2O3", "space_group": "R-3c", "defect": "La on a site of Al next to a vacancy of Al", "symbol": "La_Al–v_Al", "method": "The defects' values and the gaps are calculated by DFT, and not measured. The main ones are the hybrid HSE06's, with PBE0's and r²SCAN's beside them where those were obtained. The program is the DFT code (and for some runs version 0.2.0), a plane-wave PAW code, at 420 eV, with one mean-value k-point in each supercell. In every functional the cell is held at r²SCAN's lattice, and the host's sites and the distances between them are r²SCAN's. At each charge r²SCAN relaxed many starts in the small cell (sites, bonds made or broken, spins and random moves), and the best of those in the main cell. HSE06 then relaxed the best few at the charges that might be stable, with further starts where a carrier might settle on one atom. PBE0, whose gap is wider, relaxed HSE06's lowest states again. Charged cells have Kumagai and Oba's correction (Phys. Rev. B 89, 195205), by our own code, with the static permittivity. Band edges are the perfect crystal's in the same functional, a hybrid's from a coarse mesh plus r²SCAN's change to a fine one, and they aren't shifted to the measured gap. As a check of the size, r²SCAN's lowest structures were relaxed again in the large cell. There is no spin–orbit coupling, dispersion term or vibrational energy. Each run's spin is collinear and fixed. Open shells with no net spin were tried only on dangling bonds in a covalent crystal, or where some moments had turned over by themselves. Holes on separate anions were mostly tried only with parallel spins, so their net spin is undecided.", "known_error": "Against 60 measured levels of pairs, most of them in Si and none a deep one in an oxide, this method's HSE06 missed by 0.09 eV on average and by at most 0.42, so close levels or spins may be in the wrong order, and 14 of the 60 came out metastable or at or beyond a band's edge. Against 18 measured binding energies HSE06 missed by 0.21 eV on average and by at most 0.74, nearly always binding too strongly. Other functionals' values weren't checked against measurements. Levels in wide-gap oxides and nitrides are probably less sure, since they move with the share of exact exchange. The large cell moved about 95% of r²SCAN's levels and bindings by 0.09 eV or less, though it tends to move a layered host's further. Searching 61 defects again, with three times the random moves, found a lower state in HSE06 for 5 of them, by 0.2 to 0.5 eV, and at 7 of 183 stable charges.", "definitions": "The two parts are nearest neighbours of their kinds of site, and an interstitial lies beside its partner or on an atom beside it. A binding energy is the separate parts' energy less the pair's, so it's positive where they attract. At a fixed charge the parts share it in the cheapest way that their counted states allow, which may leave a hole (h⁺) or an electron (e⁻) to the crystal. At a given Fermi level each has its own stable charge, and electrons come and go at that level. A neutral defect is the lowest of its neutral state and its charged ones with their carriers given to the crystal, at the band's edge or self-trapped. Each charge has the lowest sites, shape and spin that were found for it, so a level may join states on unlike sites. Levels are thermodynamic. Stable charges, structures and unlabelled values are HSE06's. A level at or just beyond an edge is of a localised state, and may lie inside the real gap, above all where HSE06's is too narrow. Another functional's values are for the same charges, from its own valence band, and may lie outside its own gap. They're left out where no such state was obtained in it, or its lowest isn't counted. A state isn't counted if a carrier has over 30% of its weight spread on the far half of the atoms, so shallow, hydrogen-like levels are missing, and such a donor or acceptor shows as charged across the gap. Nor is one in which the host breaks down at an extreme charge, by joining its anions with more holes than the parts bring or by further atoms leaving their sites, though most that have a milder charge's shape do count, as do most pairs with v_O at +2. Such states weren't searched in full. A state's energy is its cell's less the perfect cell's, with its electrons exchanged at the valence band's top and no reservoir for its atoms. Its nearest atoms are in Å from its middle. An atom's moment is the spin in its share of the cell, which can be a neighbour's dangling bond's. A small v is a vacancy.", "notes_with_values_in_HSE06_unless_they_name_another_method": ["Some of these results are doubtful; see the notes after them."], "band_gap_eV": {"HSE06": 8.11, "PBE0": 8.86, "r2SCAN": 7.14}, "binding_energies": {"at_fixed_charge": [{"reaction": "La_Al(+1) + v_Al(+1) → La_Al–v_Al(+2)", "doubt": "Undecided, since in HSE06 it would move by +1.6 eV with the rearranged states that aren't counted.", "binding_eV": {"HSE06": 1.72, "PBE0": 1.72, "r2SCAN": 1.24, "r2SCAN_in_the_large_cell": 1.27}}, {"reaction": "La_Al(0) + v_Al(0) → La_Al–v_Al(0)", "doubt": "Undecided, since in HSE06 it would move by +0.5 eV with the rearranged states that aren't counted.", "binding_eV": {"HSE06": 2.54, "PBE0": 2.55, "r2SCAN": 2.12, "r2SCAN_in_the_large_cell": 2.11}}, {"reaction": "La_Al(0) + v_Al(-1) → La_Al–v_Al(-1)", "binding_eV": {"HSE06": 2.0, "PBE0": 2.01, "r2SCAN": 1.66, "r2SCAN_in_the_large_cell": 1.65}}, {"reaction": "La_Al(0) + v_Al(-3) → La_Al–v_Al(-3)", "binding_eV": {"HSE06": 0.76, "PBE0": 0.76, "r2SCAN": 0.74, "r2SCAN_in_the_large_cell": 0.63}}], "by_fermi_level_in_HSE06": [{"fermi_level": "the valence band's top", "reaction": "La_Al(+2) + v_Al(+3) + 3 e⁻ → La_Al–v_Al(+2)", "doubt": "Undecided, since in HSE06 it would move by +1.6 eV with the rearranged states that aren't counted.", "binding_eV": {"HSE06": 0.62}}, {"fermi_level": "mid-gap", "reaction": "La_Al(0) + v_Al(-3) → La_Al–v_Al(-3)", "binding_eV": {"HSE06": 0.76}}, {"fermi_level": "the conduction band's bottom", "reaction": "La_Al(0) + v_Al(-3) → La_Al–v_Al(-3)", "binding_eV": {"HSE06": 0.76}}], "between_neutral_defects_in_HSE06": {"doubt": "Undecided, since in HSE06 it would move by +0.5 eV with the rearranged states that aren't counted.", "binding_eV": {"HSE06": 2.54}, "with_their_carriers_in_the_crystal": []}}, "stable_charges_in_HSE06": [2, 0, -1, -3], "charge_transition_levels": [{"transition": "(+2/0)", "above_valence_band_eV": {"HSE06": 0.53, "PBE0": 0.91, "r2SCAN": -0.14, "r2SCAN_in_the_large_cell": -0.13}, "below_conduction_band_in_HSE06_eV": 7.58}, {"transition": "(0/-1)", "above_valence_band_eV": {"HSE06": 2.06, "PBE0": 2.44, "r2SCAN": 1.25, "r2SCAN_in_the_large_cell": 1.25}, "below_conduction_band_in_HSE06_eV": 6.05}, {"transition": "(-1/-3)", "above_valence_band_eV": {"HSE06": 2.39, "PBE0": 2.78, "r2SCAN": 1.62, "r2SCAN_in_the_large_cell": 1.61}, "below_conduction_band_in_HSE06_eV": 5.72}], "levels_of_metastable_charges_between": [{"transition": "(+2/+1)", "above_valence_band_eV": {"HSE06": 1.19, "r2SCAN": 0.32}, "below_conduction_band_in_HSE06_eV": 6.91}, {"transition": "(-1/-2)", "above_valence_band_eV": {"HSE06": 2.45, "r2SCAN": 1.49}, "below_conduction_band_in_HSE06_eV": 5.66}, {"transition": "(-2/-3)", "above_valence_band_eV": {"HSE06": 2.33, "r2SCAN": 1.76}, "below_conduction_band_in_HSE06_eV": 5.77}], "parts_alone": {"La_Al": {"stable_charges_in_HSE06": [2, 1, 0], "charge_transition_levels": [{"transition": "(+2/+1)", "above_valence_band_eV": {"HSE06": 0.36, "PBE0": 0.74, "r2SCAN": -0.15, "r2SCAN_in_the_large_cell": -0.14}, "below_conduction_band_in_HSE06_eV": 7.74}, {"transition": "(+1/0)", "above_valence_band_eV": {"HSE06": 0.78, "PBE0": 1.16, "r2SCAN": 0.3, "r2SCAN_in_the_large_cell": 0.28}, "below_conduction_band_in_HSE06_eV": 7.33}]}, "v_Al": {"stable_charges_in_HSE06": [3, 2, 1, 0, -1, -2, -3], "charge_transition_levels": [{"transition": "(+3/+2)", "above_valence_band_eV": {"HSE06": 0.02, "PBE0": 0.39}, "below_conduction_band_in_HSE06_eV": 8.09}, {"transition": "(+2/+1)", "above_valence_band_eV": {"HSE06": 0.72, "PBE0": 1.1}, "below_conduction_band_in_HSE06_eV": 7.39}, {"transition": "(+1/0)", "above_valence_band_eV": {"HSE06": 1.1, "PBE0": 1.48, "r2SCAN": 0.3, "r2SCAN_in_the_large_cell": 0.31}, "below_conduction_band_in_HSE06_eV": 7.01}, {"transition": "(0/-1)", "above_valence_band_eV": {"HSE06": 1.52, "PBE0": 1.9, "r2SCAN": 0.79, "r2SCAN_in_the_large_cell": 0.79}, "below_conduction_band_in_HSE06_eV": 6.59}, {"transition": "(-1/-2)", "above_valence_band_eV": {"HSE06": 1.65, "PBE0": 2.03, "r2SCAN": 1.02, "r2SCAN_in_the_large_cell": 0.95}, "below_conduction_band_in_HSE06_eV": 6.46}, {"transition": "(-2/-3)", "above_valence_band_eV": {"HSE06": 1.89, "PBE0": 2.27, "r2SCAN": 1.31, "r2SCAN_in_the_large_cell": 1.26}, "below_conduction_band_in_HSE06_eV": 6.21}]}}, "states": [{"method": "HSE06", "charge": 3, "stable_for_fermi_levels_eV": null, "net_spin_μB": 4, "structure": "One La lies 0.51 Å from a 6-fold site of Al, with 8 O at 2.15 to 2.98 Å. A 6-fold site of Al is empty, 2.43 Å from the La. Its largest moments, in μB, are 0.81 on O, 0.80 on O, 0.73 on O, 0.70 on O, 0.53 on O and -0.52 on O. With opposed moments it may be a broken-symmetry stand-in, in which case the true spin state and the gaps to other spins may differ.", "energy_eV": {"HSE06": -5164.784}, "of_which_Kumagai_Oba_correction_eV": 1.615}, {"method": "HSE06", "charge": 2, "stable_for_fermi_levels_eV": [0.0, 0.53], "net_spin_μB": 1, "structure": "One La lies 0.56 Å from a 6-fold site of Al, with 10 O at 2.17 to 3.02 Å. A 6-fold site of Al is empty, 2.48 Å from the La. Of the host's other atoms, these have drawn together: O–O from 2.53 to 1.44 Å. Its largest moments, in μB, are 0.80 on O, -0.79 on O and 0.75 on O. With opposed moments it may be a broken-symmetry stand-in, in which case the true spin state and the gaps to other spins may differ.", "energy_eV": {"HSE06": -5165.687}, "of_which_Kumagai_Oba_correction_eV": 0.815, "nearest_atoms": ["La -0.04 -1.16 0.42", "O -0.89 0.86 0.94", "O 0.84 -0.22 -1.55", "O -0.92 2.29 0.95", "O 1.06 2.69 -1.26", "O 1.56 1.10 1.08", "O -1.90 1.28 -1.32", "O 2.00 -1.70 0.94", "O -0.99 -3.14 0.91", "O -1.49 -1.60 -1.38", "O 0.83 -2.80 -1.33"], "next_state_found": {"method": "HSE06", "higher_by_eV": {"HSE06": 1.03}, "net_spin_μB": 5, "structure": "One La lies 0.50 Å from a 6-fold site of Al, with 9 O at 2.09 to 3.05 Å. A 6-fold site of Al is empty, 2.54 Å from the La. Its largest moments, in μB, are 0.80 on O, 0.78 on O, 0.76 on O, 0.74 on O, 0.61 on O and 0.27 on O."}}, {"method": "HSE06", "charge": 1, "stable_for_fermi_levels_eV": null, "net_spin_μB": 2, "structure": "One La lies 0.67 Å from a 6-fold site of Al, with 10 O at 2.16 to 2.95 Å. A 6-fold site of Al is empty, 2.93 Å from the La. Of the host's other atoms, these have drawn together: O–O from 2.53 to 1.44 Å. Its largest moments, in μB, are 0.80 on O and 0.78 on O.", "energy_eV": {"HSE06": -5164.494}, "of_which_Kumagai_Oba_correction_eV": 0.252}, {"method": "HSE06", "charge": 0, "stable_for_fermi_levels_eV": [0.53, 2.06], "net_spin_μB": 1, "structure": "One O lies between the sites, with 1 O at 1.37 Å, 1 Al at 1.83 Å and 1 La at 2.39 Å. One Al lies between the sites, with 6 O at 1.77 to 2.07 Å. One La lies 0.88 Å from a 4-fold site of O, with 11 O at 2.26 to 3.11 Å. A 6-fold site of Al is empty, 1.55 Å from the O, 1.55 Å from the Al and 2.42 Å from the La. A 6-fold site of Al is empty, 2.72 Å from the O, 4.63 Å from the Al and 2.24 Å from the La. A 6-fold site of Al is empty, 3.18 Å from the O, 3.44 Å from the Al and 1.05 Å from the La. Of the host's other atoms, these have drawn apart: Al–O from 1.97 to 2.59 Å and Al–O from 1.97 to 2.58 Å. Its largest moments, in μB, are 0.54 on O and 0.33 on O.", "energy_eV": {"HSE06": -5164.633}, "of_which_Kumagai_Oba_correction_eV": 0, "nearest_atoms": ["O 0.95 0.83 -0.89", "Al 0.62 0.97 2.16", "La -0.95 -0.57 -0.47", "O 2.29 1.00 -0.69", "O -1.04 0.90 1.55", "O 1.36 2.47 1.51", "O 1.48 -0.46 1.48", "Al 0.64 1.01 -2.68", "O -2.76 1.02 -0.78", "O -0.47 -3.17 -0.63", "O 2.34 -1.90 -0.63", "O 2.11 1.02 3.51", "O -2.63 -2.05 -0.73", "O -0.29 2.42 -0.74", "O -0.97 -1.71 -2.87", "O -3.31 -0.42 1.53", "O -0.10 -0.40 3.53", "O -0.22 2.26 3.56", "O 1.34 -3.11 -2.99", "O -1.04 -1.76 1.55", "O 1.39 -0.47 -3.04", "Al 0.58 -1.82 -4.01", "Al 0.58 0.96 4.66", "Al -1.87 -0.42 2.67"], "next_state_found": {"method": "HSE06", "higher_by_eV": {"HSE06": 0.03}, "net_spin_μB": 1, "structure": "One Al lies between the sites, with 6 O at 1.77 to 2.05 Å. One La lies 0.91 Å from a 4-fold site of O, with 10 O at 2.24 to 3.06 Å. One O lies 0.99 Å from a 4-fold site of O, with 1 O at 1.30 Å, 1 Al at 1.84 Å and 1 La at 2.47 Å. A 6-fold site of Al is empty, 1.58 Å from the Al, 2.42 Å from the La and 1.78 Å from the O. A 6-fold site of Al is empty, 4.64 Å from the Al, 2.28 Å from the La and 2.39 Å from the O. A 6-fold site of Al is empty, 3.46 Å from the Al, 1.01 Å from the La and 3.33 Å from the O. Of the host's other atoms, these have drawn apart: O–Al from 1.97 to 2.62 Å. Its largest moments, in μB, are 0.51 on O, 0.27 on O and 0.13 on O."}}, {"method": "HSE06", "charge": -1, "stable_for_fermi_levels_eV": [2.06, 2.39], "net_spin_μB": 0, "structure": "One O lies between the sites, with 1 O at 1.43 Å, 2 Al at 1.85 to 1.90 Å and 1 La at 2.40 Å. One La lies 0.96 Å from a 6-fold site of Al, with 9 O at 2.15 to 2.96 Å. A 6-fold site of Al is empty, 2.31 Å from the O and 2.32 Å from the La. A 4-fold site of O is empty, 1.33 Å from the O and 1.09 Å from the La. The two empty sites are 1.86 Å apart. Those two atoms are 2.40 Å apart.", "energy_eV": {"HSE06": -5162.575}, "of_which_Kumagai_Oba_correction_eV": 0.051, "nearest_atoms": ["O 0.37 1.28 -0.07", "La 0.58 -1.10 -0.35", "O 0.23 2.68 -0.31", "Al 1.06 1.27 1.64", "Al 1.23 1.34 -1.77", "O -1.98 -1.79 -0.27", "O -2.31 1.34 -0.29", "O -0.46 -1.50 1.95", "O -2.82 -0.17 2.07", "O 0.05 -3.18 -0.19", "O -0.55 1.20 2.19", "O 2.67 1.21 -0.34", "O 2.86 -1.62 -0.16", "O -0.48 -1.55 -2.43", "Al -1.33 -0.17 3.12", "O -0.53 1.35 -2.39", "Al -1.45 2.62 -1.12", "O 1.81 -0.19 -2.44", "Al -3.51 1.14 1.09"], "next_state_found": {"method": "HSE06", "higher_by_eV": {"HSE06": 0.05}, "net_spin_μB": 0, "structure": "One O lies between the sites, with 1 O at 1.43 Å, 1 Al at 1.79 Å and 1 La at 2.27 Å. One La lies 0.92 Å from a 6-fold site of Al, with 10 O at 2.15 to 2.96 Å. A 6-fold site of Al is empty, 1.27 Å from the O and 2.36 Å from the La. A 4-fold site of O is empty, 1.36 Å from the O and 1.11 Å from the La. The two empty sites are 1.86 Å apart. Those two atoms are 2.27 Å apart."}}, {"method": "HSE06", "charge": -2, "stable_for_fermi_levels_eV": null, "net_spin_μB": 1, "structure": "One Al lies between the sites, with 6 O at 1.85 to 1.97 Å. One La lies 0.49 Å from a 6-fold site of Al, with 9 O at 2.12 to 3.03 Å. A 6-fold site of Al is empty, 2.03 Å from the Al and 2.55 Å from the La. A 6-fold site of Al is empty, 1.82 Å from the Al and 5.27 Å from the La. The two empty sites are 3.85 Å apart. Those two atoms are 3.75 Å apart. Its largest moments, in μB, are 0.50 on O and 0.36 on O.", "energy_eV": {"HSE06": -5160.126}, "of_which_Kumagai_Oba_correction_eV": 0.464}, {"method": "HSE06", "charge": -3, "stable_for_fermi_levels_eV": [2.39, 8.11], "net_spin_μB": 0, "structure": "One Al lies between the sites, with 6 O at 1.85 to 1.96 Å. One La lies 0.47 Å from a 6-fold site of Al, with 9 O at 2.06 to 3.09 Å. A 6-fold site of Al is empty, 2.03 Å from the Al and 2.57 Å from the La. A 6-fold site of Al is empty, 1.82 Å from the Al and 5.28 Å from the La. The two empty sites are 3.85 Å apart. Those two atoms are 3.76 Å apart.", "energy_eV": {"HSE06": -5157.795}, "of_which_Kumagai_Oba_correction_eV": 1.163, "nearest_atoms": ["Al -0.53 -0.30 -0.77", "La 1.59 0.90 2.09", "O 0.32 1.06 0.14", "O -1.45 -1.68 -1.65", "O 1.14 -0.43 -1.67", "O -1.30 1.20 -1.71", "O -2.17 -0.18 0.28", "O 0.20 -1.79 0.28", "O 0.73 -0.87 2.71", "O -1.21 1.03 2.68", "O 0.24 -1.64 -4.03", "O -2.07 -0.29 -4.03", "O 0.25 1.03 -4.05", "O 0.93 2.92 2.63", "O -1.46 -1.68 2.72", "O 3.80 0.94 2.61", "O 2.71 -0.24 0.31", "Al -0.53 -0.31 -5.03", "Al -0.64 -0.43 3.80", "O 2.58 2.44 0.31", "Al -0.54 -2.83 1.77", "Al -2.72 1.00 1.72"]}], "search": {"charges_tried": [-5, -4, -3, -2, -1, 0, 1, 2, 3], "r2SCAN_relaxations_in_the_small_cell": 574, "r2SCAN_relaxations_in_the_main_cell": 76, "HSE06_relaxations": 52}, "host_crystal": {"lattice": "relaxed in r²SCAN", "primitive_cell_Å": ["-4.7587 0.0000 0.0000", "2.3794 -4.1212 0.0000", "-2.3794 1.3737 4.3315"], "atoms_Å": ["Al -4.7587 0.0000 1.9243", "Al 0.0000 -2.7474 2.4072", "Al -2.3794 -1.3737 0.2415", "Al -2.3794 -1.3737 4.0901", "O -3.3008 0.0000 3.2487", "O -1.4579 -2.7474 1.0829", "O -3.1083 -2.8586 3.2487", "O -1.6504 0.1112 1.0829", "O -0.7289 -1.2626 3.2487", "O -4.0298 -1.4849 1.0829"], "static_permittivity_in_r2SCAN_xx_yy_zz": [9.3, 9.3, 11.3], "supercells": {"small": {"atoms": 80, "nearest_image_Å": 9.5}, "main": {"atoms": 190, "nearest_image_Å": 12.7, "matrix": [[-2, -3, -1], [0, 2, -1], [3, 0, -1]], "k_point": [0.23, -0.23, -0.25]}, "large": {"atoms": 380, "nearest_image_Å": 16.1}}}, "notes_on_the_results": {"notes_with_values_in_HSE06_unless_they_name_another_method": ["La_Al–v_Al(+2) is metastable: in r²SCAN the same atoms are 1.33 eV lower as another defect, which isn't counted and wasn't itself searched. There: One O lies 0.61 Å from a 6-fold site of Al, with 2 O at 1.46 to 1.47 Å and 1 La at 2.58 Å. One La lies 0.72 Å from a 6-fold site of Al, with 10 O at 2.18 to 2.94 Å. A 4-fold site of O is empty, 2.27 Å from the O and 1.18 Å from the La. Those two atoms are 2.58 Å apart. Its largest moments, in μB, are 0.63 on O and 0.13 on O.", "La_Al–v_Al(+2) has more bonds between the host's anions than at -3, so its further holes may be held by the rearranged host as much as by the defect.", "La_Al–v_Al(0) is metastable: in r²SCAN the same atoms are 0.62 eV lower as another defect, which isn't counted and wasn't itself searched. There: One O lies 0.76 Å from a 6-fold site of Al, with 1 O at 1.36 Å and 1 La at 2.46 Å. One La lies 0.89 Å from a 6-fold site of Al, with 10 O at 2.14 to 2.91 Å. A 4-fold site of O is empty, 1.71 Å from the O and 1.15 Å from the La. Those two atoms are 2.46 Å apart. Its largest moments, in μB, are 0.58 on O, 0.19 on O and 0.11 on O.", "La_Al–v_Al(0) is metastable: in HSE06 the same atoms are 0.50 eV lower as another defect, which isn't counted and wasn't itself searched. There: One O lies 0.76 Å from a 6-fold site of Al, with 1 O at 1.32 Å and 1 La at 2.50 Å. One La lies 0.87 Å from a 6-fold site of Al, with 10 O at 2.14 to 2.92 Å. A 4-fold site of O is empty, 1.72 Å from the O and 1.16 Å from the La. Those two atoms are 2.50 Å apart. Its largest moments, in μB, are 0.66 on O and 0.15 on O.", "La_Al–v_Al(0) has more of the host's atoms off their sites than at -3, so its further carriers may be held by the rearranged host as much as by the defect.", "La_Al–v_Al(-3) fits a point charge poorly, so its correction may be off by 0.2 eV, by a rough estimate.", "In r²SCAN, at some Fermi levels, the atoms of La_Al–v_Al are lower as another defect of charge +1, which isn't counted. There: One Al lies between the sites, with 6 O at 1.77 to 2.07 Å. One O lies 0.77 Å from a 6-fold site of Al, with 2 O at 1.38 to 1.53 Å and 1 La at 2.56 Å. One La lies about midway between a 6-fold site of Al and a 4-fold site of O, both empty, with 10 O at 2.23 to 2.94 Å. A 6-fold site of Al is empty, 1.57 Å from the Al, 3.09 Å from the O and 2.41 Å from the La.", "La_Al–v_Al(+1) has a state in which atoms of the host have joined or left their sites to take the further holes, which isn't counted. It would lie under the less positive charges for a Fermi level below 2.13 eV.", "La_Al–v_Al(+2) has a state in which atoms of the host have joined or left their sites to take the further holes, which isn't counted. It would lie under the less positive charges for a Fermi level below 1.33 eV. The state that is given lies 1.61 eV above it.", "La_Al–v_Al(+3) has a state in which atoms of the host have joined or left their sites to take the further holes, which isn't counted. It would lie under the less positive charges for a Fermi level below 0.90 eV.", "v_Al(+3) is metastable: in r²SCAN the same atoms are 0.75 eV lower as another defect, which isn't counted and wasn't itself searched. There: One O lies 0.86 Å from a 6-fold site of Al, with 2 O at 1.38 to 1.45 Å. A 4-fold site of O is empty, 1.73 Å from the O. Its largest moments, in μB, are 0.49 on O, 0.44 on O, 0.20 on O and 0.14 on O.", "v_Al(+3) has another spin within 0.1 eV, so its spin is undecided.", "v_Al(+3) has more bonds between the host's anions than at -3, so its further holes may be held by the rearranged host as much as by the defect.", "v_Al(+2) is metastable: in r²SCAN the same atoms are 0.35 eV lower as another defect, which isn't counted and wasn't itself searched. There: One O lies 0.87 Å from a 6-fold site of Al, with 2 O at 1.38 to 1.45 Å. A 4-fold site of O is empty, 1.74 Å from the O. Its largest moments, in μB, are 0.41 on O, 0.17 on O and 0.13 on O.", "v_Al(+2) has more bonds between the host's anions than at -3, so its further holes may be held by the rearranged host as much as by the defect.", "v_Al(+1) has more bonds between the host's anions than at -3, so its further holes may be held by the rearranged host as much as by the defect.", "v_Al(0) has another spin within 0.1 eV, so its spin is undecided.", "In r²SCAN, at some Fermi levels, the atoms of v_Al are lower as another defect of charge +2, which isn't counted. There: One O lies 0.87 Å from a 6-fold site of Al, with 2 O at 1.38 to 1.45 Å. A 4-fold site of O is empty, 1.74 Å from the O. Its largest moments, in μB, are 0.41 on O, 0.17 on O and 0.13 on O."]}, "run_times": ["search of many r²SCAN relaxations, four at a time, in the small cell, 13 runs (79 to 80 atoms): 572 to 1,851 s each on 16 vCPUs (AMD EPYC).", "r²SCAN relaxation, in the main cell, 77 runs: 32 to 299 s each on 8 vCPUs (AMD EPYC, Intel Xeon).", "HSE06 band edges, in the primitive cell (10 atoms): 9 s on 32 vCPUs (AMD EPYC).", "r²SCAN band edges, in the primitive cell, 2 runs (10 atoms): 8 to 29 s each on 32 vCPUs (AMD EPYC).", "HSE06 relaxation, in the main cell, 53 runs: 5 to 22 s each on one H100.", "r²SCAN relaxation, in the large cell: 32 s on 32 vCPUs (AMD EPYC).", "r²SCAN relaxation, in the large cell, 4 runs: 6 to 11 s each on one H100.", "PBE0 relaxation, in the main cell, 5 runs: 6 to 12 s each on one H100.", "PBE0 band edges, in the primitive cell (10 atoms): 10 s on 32 vCPUs (AMD EPYC)."]}